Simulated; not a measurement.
{"formula": "Fe3Pt", "space_group": "Pmmm", "property": "Bader charges", "method": {"name": "r²SCAN, with Bader's analysis of the density", "program": "our DFT code", "known_error": "In our tests on over 100 crystals, our DFT code's and VASP's mean charges of an element differed by 0.01 e in the median, and by about 0.3 e at most, in perchlorates, where our DFT code's match a calculation with all the electrons."}, "notes": ["Sites are numbered by element in the order of the structure's list, and are given only where an element's atoms differ by 0.05 e or more.", "A Bader charge is not an oxidation state: in a salt it's usually smaller, and in an alloy it also counts how the atoms share the space.", "Our own script averages the atoms' charges, and gives any maximum of the density on a bond between two like atoms of a non-metal or metalloid to those atoms.", "Electrons between the atoms, as in an electride, count as an atom's unless the density has a maximum there.", "The values leave out spin–orbit coupling.", "The remaining notes are on the crystal's structure and ground state.", "r²SCAN puts the magnetic metals Cr, Fe and Co too low in energy beside many of their compounds, so one that has been made can seem unstable, most of all where that element is among its competing phases.", "r²SCAN can give a metal moments that are too large, or that the real one lacks, and can choose the wrong order."], "caution": "The crystal's structure or ground state is in some doubt; see the notes after the results.", "values": {"mean_charges_e": {"Fe": 0.31, "Pt": -0.94}, "charges_of_unlike_sites_e": {"Fe1": 0.07, "Fe2": 0.43}, "mean_basin_volumes_Å3": {"Fe": 11.2, "Pt": 18.3}}, "structure": {"cell": {"a": 2.804, "b": 3.16, "c": 5.853}, "sites": [["Fe", "1a", 0, 0, 0], ["Fe", "2t", 0.5, 0.5, 0.2338], ["Pt", "1c", 0, 0, 0.5]], "relaxed_in": "r²SCAN", "starting_structure": "a calculated one from the Alexandria database"}, "ground_state": {"method": "r²SCAN", "program": "our DFT code", "energy_above_hull_meV_per_atom": 31, "magnetic_order": "ferromagnetic"}, "notes_on_the_results": {"notes": ["The remaining notes are on the crystal's structure and ground state.", "The crystal's relaxation moved far from the starting structure.", "The crystal's relaxation began in space group P2/m with 4 atoms in the primitive cell, and ended within 0.03 Å of the higher symmetry of space group Pmmm.", "The crystal lies 31 meV per atom above another structure of this formula, one from Alexandria in space group Pm-3n."]}, "run_times": {"this_property": ["Our DFT code, r²SCAN single point with Bader charges (4 atoms, 3,840 k-points, spin-polarised): 54 s on 16 vCPUs (Intel Xeon)."]}}